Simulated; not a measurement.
{"formula": "Ta5W4", "space_group": "I4/mmm", "property": "relaxed structure and formation energy", "method": {"name": "r²SCAN", "program": "dft", "known_error": "On alloys and other crystals with few anions or none in our tests, it missed measured formation enthalpies by 0.05 eV per atom and volumes by 1.5% on average. Its competing phases and elements may have used any of our builds. Put on one zero, their energies agreed within 0.13 meV per atom in nine of ten, but about one magnetic run in fifty ended in another state."}, "notes": ["A learned potential took the relaxation's first steps, and DFT finished it. No distortion of lower symmetry was looked for, except any that an order of spins or orbitals brings, so the crystal may be unstable against one.", "The values with spin–orbit coupling rest on a further run, with no atom moved. All the others leave it out.", "The hull is built from a list of measured and predicted phases of these elements, in the same method. Most of those were relaxed by a learned potential and then loosely by DFT, which in a few left the potential's cell as it was.", "In our tests the cohesive energies of 22 transition metals missed by 0.4 eV per atom on average, and a compound carries its elements' errors in proportion.", "The states at the Fermi level are averaged over about 0.1 eV.", "A label such as Ta1 counts that element's sites, in the structure's order.", "The formation energy is relative to bcc Ta and bcc W."], "values": {"formation_energy_eV_per_atom": -0.053, "energy_above_hull_meV_per_atom": 45, "cohesive_energy_eV_per_atom": 8.01, "band_gap_eV": 0.0, "states_at_fermi_level_per_eV_per_atom": 0.86, "unenhanced_sommerfeld_coefficient_mJ_per_K2_per_mol_of_atoms": 2.03, "density_g_per_cm3": 17.86, "volume_Å3_per_atom": 16.95, "magnetic_order": "none", "formation_energy_with_spin_orbit_eV_per_atom": -0.051, "band_gap_with_spin_orbit_eV": 0.0, "states_at_fermi_level_with_spin_orbit_per_eV_per_atom": 0.87, "dimensions_of_bonding": 3, "is_polar": false, "nearest_neighbours_Å": {"W–W": 2.75, "Ta–Ta": 2.8}, "neighbours": {"Ta1": "10 Ta (8 at 2.80 and 2 at 3.22 Å) and 4 W at 3.29 Å", "Ta2": "8 Ta (4 at 2.80, 2 at 3.22 and 2 at 3.24 Å) and 6 W (4 at 2.83 and 2 at 3.24 Å)", "W": "7 W (4 at 2.75, 1 at 3.15 and 2 at 3.22 Å) and 7 Ta (4 at 2.83, 2 at 3.24 and 1 at 3.29 Å)"}, "lowest_mixture_of_other_formulas": [{"formula": "TaW", "space_group": "Imma", "share_of_atoms": 0.667, "formation_energy_eV_per_atom": -0.107, "structure_is_from": "OQMD"}, {"formula": "Ta2W", "space_group": "I4/mmm", "share_of_atoms": 0.333, "formation_energy_eV_per_atom": -0.079, "structure_is_from": "Alexandria"}], "energy_above_that_mixture_meV_per_atom": 45}, "structure": {"cell": {"a": 9.731, "c": 3.221}, "sites": [["Ta", "2a", 0, 0, 0], ["Ta", "8h", 0.3333, 0.3333, 0], ["W", "8i", 0.338, 0, 0]], "relaxed_in": "r²SCAN", "before_relaxation": {"source": "a calculated one from the Alexandria database", "space_group": "I4/mmm", "cell": {"a": 9.766, "c": 3.243}, "sites": [["Ta", "2a", 0, 0, 0], ["Ta", "8h", 0.333, 0.333, 0], ["W", "8i", 0.338, 0, 0]]}}, "notes_on_the_results": {"notes": ["Another structure of this formula, one from Alexandria in space group I4/mmm too but with its atoms arranged differently, lies 37 meV per atom below the crystal. That structure has a formation energy of −0.090 eV per atom and 17.0 Å³ per atom, and is listed with 9 atoms in its primitive cell. On its own mesh of k-points, that structure's gap is zero in r²SCAN.", "No lower state came from starting with parallel or opposed spins."]}, "run_times": {"relaxation_and_ground_state": ["The learned potential PET-MAD, first guess at the structure, which DFT may not use (9 atoms): 9 s on 4 vCPUs (Intel Xeon).", "r²SCAN single point, 13 runs (9 atoms): from 7 s (375 k-points, light settings) to 40 s (375 k-points, spin-polarised, light settings) on 4 vCPUs (Intel Xeon), summing to 4.0 min.", "r²SCAN single point, 5 runs (spin-polarised, light settings): from 10 s (9 atoms, 375 k-points) to 40 s (18 atoms, 160 k-points) on 16 vCPUs, summing to 1.7 min.", "r²SCAN relaxation (9 atoms, 375 k-points, 5 steps): 9 s on 16 vCPUs (Intel Xeon).", "r²SCAN single point with band energies (9 atoms, 375 k-points, bands at 150 k-points): 13 s on 16 vCPUs (Intel Xeon).", "r²SCAN single point with density of states (9 atoms, 135 k-points, 1,080-point k-mesh for the density of states): 9 s on 4 vCPUs (Intel Xeon).", "r²SCAN+SOC single point with density of states (9 atoms, 135 k-points, 1,080-point k-mesh for the density of states): 17 s on 16 vCPUs (Intel Xeon).", "Together these used 54 vCPU-minutes."]}}